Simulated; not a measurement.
{"formula": "NiIrSe4", "space_group": "C2/m", "property": "electric field gradients and quadrupole couplings", "method": {"name": "r²SCAN+rVV10", "program": "our DFT code", "known_error": "These runs use's own PAW data, which differ from the ground state's."}, "notes": ["The gradients are for atoms at rest. Vzz is the tensor's principal value of largest size. A coupling is the size of eQVzz/h, for the isotope's tabulated quadrupole moment Q (Stone, IAEA, INDC(NDS)-0833, 2021). A site's number counts its element's sites in the structure's order.", "Spin–orbit coupling is left out, which can move the gradients at and beside Ir. In our tests it moved some heavy elements' by next to nothing, and Bi's in Bi₂Se₃ by over half."], "caution": "Some of these results are doubtful; see the notes after them.", "structure": {"cell": {"a": 11.828, "b": 3.63, "c": 6.268, "beta": 121.74}, "sites": [["Ni", "2a", 0, 0, 0], ["Ir", "2d", 0, 0.5, 0.5], ["Se", "4i", 0.1265, 0, 0.7981], ["Se", "4i", 0.3785, 0, 0.7217]], "relaxed_in": "r²SCAN+rVV10", "starting_structure": "a calculated one from the Alexandria database"}, "values": {"sites": {"Ni": {"Vzz_1e21_V_per_m2": 1.71, "asymmetry": 0.55, "isotope": "61Ni", "quadrupole_coupling_size_MHz": 6.71, "highest_NQR_line_MHz": 3.52}, "Ir": {"Vzz_1e21_V_per_m2": 9.59, "asymmetry": 0.37, "Vzz_axis": "at 59° to its shortest bond (to Se)", "isotope": "191Ir", "quadrupole_coupling_size_MHz": 189, "highest_NQR_line_MHz": 96.8}, "Se1": {"Vzz_1e21_V_per_m2": 8.92, "asymmetry": 0.31}, "Se2": {"Vzz_1e21_V_per_m2": 7.62, "asymmetry": 0.63}}}, "ground_state": {"method": "r²SCAN+rVV10", "program": "our DFT code", "energy_above_hull_meV_per_atom": 39, "magnetic_order": "none"}, "notes_on_the_results": {"notes": ["By Löwdin's projections in our DFT code, Ir's d orbitals hold 7.89 electrons, and dxy + dx²−y² − (dxz + dyz)/2 − dz² is 0.00, with z along the axis of Vzz. These counts move charge from anions to cations, so they compare only between sites with like neighbours, and to about 0.03 electron. A positive imbalance makes Vzz more positive, but uneven p orbitals, which aren't counted, often outweigh it.", "The gradient at Ir is less sure than the known error says.", "The gradient at Ni is less sure than the known error says. In our repeats of gradients over 0.3 × 10²¹ V/m² that passed our other checks, our DFT code's and VASP's sizes differed by over a quarter at 17 of 48 sites of Ni, against 4% of the sites of most other elements.", "At Ni, Se1 and Se2, a coarser mesh of k-points may change the gradient by up to a quarter, or by 0.04 × 10²¹ V/m² where it is small."]}, "run_times": {"this_property": ["Our DFT code, r²SCAN+rVV10 single point with electric field gradients (6 atoms, 3,645 k-points): 46 s on 16 vCPUs (Intel Xeon).", "Our DFT code, r²SCAN+rVV10 single point with electric field gradients on a coarser k-mesh as a check (6 atoms, 1,800 k-points): 49 s on 4 vCPUs (Intel Xeon).", "Our DFT code, r²SCAN+rVV10 single point (6 atoms, 864 k-points): 11 s on 16 vCPUs (Intel Xeon).", "Together these used 18 vCPU-minutes."]}}